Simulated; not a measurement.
{"formula": "TaVSi", "space_group": "P-62m", "property": "magnetic ground state among collinear orders", "method": {"name": "r²SCAN", "program": "dft", "known_error": "On metals of V to Ni other than oxides and halides in our tests, it told rightly whether a magnet has a net moment or is an antiferromagnet in 82 of 96, made strong magnets' net moments 14% too large on average, and gave moments to 13 of 22 that have no magnetic order. Its competing phases and elements may have used any of our builds. Put on one zero, their energies agreed within 0.13 meV per atom in nine of ten, but about one magnetic run in fifty ended in another state."}, "notes": ["The moments are spins alone, and a site's is that within a sphere whose radius is about 0.4 of its atom's shortest bond.", "The values with spin–orbit coupling rest on a further run, with no atom moved and the spins started along c. All the others leave it out.", "Moments that are too large can reverse the polarisation's sign, as they do in iron.", "In our tests r²SCAN made most magnetic metals' net moments too large, a few by over half. A weak moment can be several times too large, and even a large one may not be real."], "caution": "Some of these results are doubtful; see the notes after them.", "structure": {"cell": {"a": 6.69, "c": 3.406}, "sites": [["Ta", "3f", 0.4074, 0, 0], ["V", "3g", 0.7456, 0, 0.5], ["Si", "1a", 0, 0, 0], ["Si", "2d", "1/3", "2/3", 0.5]], "relaxed_in": "r²SCAN", "starting_structure": "a calculated one from the Alexandria database"}, "values": {"magnetic_order": "ferromagnetic", "kind_of_order_is_decided_in_this_method": true, "net_moment_μB_per_formula_unit": 1.25, "magnetisation_T": 0.33, "site_moments_μB": {"Ta": -0.12, "V": 1.16}, "spin_polarisation_at_fermi_level_percent": -24, "with_spin_orbit": {"sizes_of_spin_moments_μB": {"V": 1.16}, "net_spin_moment_μB_per_formula_unit": 1.24}, "without_it_on_the_same_k_points": {"sizes_of_spin_moments_μB": {"V": 1.16}, "net_spin_moment_μB_per_formula_unit": 1.24}, "list_of_orders": [{"order": "parallel spins", "energy_meV_per_magnetic_atom": 0}, {"order": "spins opposed in none of the V–V pairs at 2.95 Å, half at 3.41 Å and none at 4.39 Å", "energy_meV_per_magnetic_atom": 64}, {"order": "spins opposed in none of the V–V pairs at 2.95 Å, all at 3.41 Å and 2/3 at 4.39 Å (0.9 μB on V)", "energy_meV_per_magnetic_atom": 82}, {"order": "spins opposed in none of the V–V pairs at 2.95 Å, none at 3.41 Å and 2/3 at 4.39 Å (0.8 μB on V)", "energy_meV_per_magnetic_atom": 103}]}, "ground_state": {"method": "r²SCAN", "program": "dft", "energy_above_hull_meV_per_atom": 58}, "notes_on_the_results": {"notes": ["By their coarse meshes of k-points, the list's energies can be several meV off.", "The polarisation is averaged over about 0.1 eV, and is negative since it favours the minority spin.", "The crystal lies 58 meV per atom above another structure of this formula, one from Alexandria in space group Pnma.", "This is the lowest state found from ten collinear starts. The list's distances and energies, per V, are from rougher runs with fewer k-points, on the structure relaxed from parallel spins. With the two compared states relaxed and with the full k-points, the best other state of short period (spins opposed in none of the pairs at 2.95 Å, all at 3.41 Å and 2/3 at 4.39 Å) lies 76 meV per V higher. An order that turns over less often, as with two layers up and two down, or unevenly, as with one spin in four, lies closer to parallel spins, at +64 meV per V in the rougher runs, but isn't counted as the best other state. The list leaves out further states, from +121 up."]}}